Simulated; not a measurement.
{"formula": "La2Ir2Cu", "space_group": "Immm", "property": "electron–phonon coupling and superconductivity", "method": {"name": "Harmonic phonons and their coupling to the electrons by linear response in r²SCAN, without spin–orbit coupling, and then the isotropic Eliashberg equations, with an assumed μ* of 0.13, the conventional value (arXiv:cond-mat/9604124), which we take at the phonons' root mean square energy", "program": "dft", "known_error": "In our tests on 39 superconductors it gave 0.3 to 5.5 times the measured transition temperature, and typically 1.3 times, on 20 its λ was typically 1.5 times the value inferred from experiment, and a few metals that hardly superconduct, or don't, got transitions of up to 12 K."}, "notes": ["The mesh of phonons stands for a supercell 12 Å wide. The electrons' smearing of 0.4 eV, with which the phonons were calculated, can hide a weak charge-density wave. For the sums over the Fermi surface, the phonons and their coupling were interpolated onto a much denser mesh.", "Spin–orbit coupling is left out, which may matter with Ir.", "Our own script gets the gap at 0 K, which is Δ and not 2Δ, from the isotropic transition by Mitrović's fit, the coherence length from that gap, and the penetration depth from λ and the plasma energy, as means over directions for a crystal without defects."], "caution": "Some of these results are doubtful; see the notes after them.", "structure": {"cell": {"a": 4.317, "b": 5.818, "c": 8.516}, "sites": [["La", "4i", 0, 0, 0.3042], ["Ir", "4g", 0, 0.247, 0], ["Cu", "2b", 0, 0.5, 0.5]], "relaxed_in": "r²SCAN", "starting_structure": "a calculated one from the Alexandria database"}, "values": {"electron_phonon_coupling_lambda": 0.65, "lambda_by_the_element_that_moves": {"La": 0.24, "Ir": 0.34, "Cu": 0.06}, "three_lowest_branches_share_of_lambda_percent": 52, "most_strongly_coupled_share_of_the_zone_that_gives_half_of_lambda_percent": 38, "superconducting_temperature_K": 1.6, "superconducting_temperature_at_other_mu_star_K": {"0.10": 2.3, "0.16": 1.1}, "superconducting_temperature_anisotropic_K": 1.8, "superconducting_temperature_by_mcmillans_formula_K": 1.8, "superconducting_temperature_by_allen_and_dynes_formula_K": 1.9, "superconducting_gap_meV": 0.25, "gap_spread_percent": 79, "london_penetration_depth_nm": 62, "coherence_length_nm": 250, "sommerfeld_coefficient_with_phonon_enhancement_mJ_per_K2_per_mol_of_formula_units": 11, "states_of_both_spins_at_fermi_level_per_eV_per_atom": 0.56, "plasma_energy_eV": 4.1, "root_mean_square_fermi_speed_1e6_m_per_s": 0.49, "coupling_weighted_logarithmic_mean_phonon_energy_meV": 7.4, "coupling_weighted_root_mean_square_phonon_energy_meV": 9.4, "lambda_times_mean_square_phonon_energy_meV2": 57, "phonon_energy_below_which_half_of_lambda_lies_meV": 7.5, "highest_phonon_energy_meV": 28}, "ground_state": {"method": "r²SCAN", "program": "dft", "energy_above_hull_meV_per_atom": 32, "magnetic_order": "none"}, "notes_on_the_results": {"notes": ["The anisotropic transition temperature is from equations that let the gap vary over the Fermi surface, and follow the density of states away from the Fermi level. At a quarter of that temperature, the middle 90% of the states at the Fermi level have gaps of 0.16 to 0.36 meV, a spread of 79% of their mean.", "With an eighth of the points on the mesh for the Fermi surface, λ comes out within 1%, and the transition within 0.1 K. The full mesh's density of states is within 3% of the converged one. The phonons' own mesh wasn't refined. At q = (0, 0.5, 0.5) and q = (0.5, 0, 0.5) in the reciprocal axes of the cell that is given, where a distortion would double the primitive cell, the phonons are merely interpolated, so an instability there could be missed."]}, "run_times": {"this_property": ["r²SCAN single point, 2 runs (5 atoms): 6 s (96 k-points) and 28 s (864 k-points) on 4 vCPUs (Intel Xeon).", "r²SCAN relaxation (5 atoms, 432 k-points, 2 steps): 22 s on 4 vCPUs (Intel Xeon).", "r²SCAN DFPT electron–phonon coupling with its ground state, Boltzmann resistivity and Eliashberg equations (5 atoms, 432 k-points, 16-point q-mesh, 8,192-point fine k- and q-mesh): 87 min on 60 vCPUs (Intel Xeon).", "Together these used 87 vCPU-hours."]}}